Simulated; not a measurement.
{"formula": "ScZnAl", "space_group": "Immm", "property": "orbital make-up of the electronic states", "method": {"name": "r²SCAN, with Löwdin's projections of the states", "program": "our DFT code", "known_error": "In our tests on 61 crystals, our DFT code and VASP agreed within 0.05 eV on a centre and 1 point on a share nine times in ten, but another choice of orbitals often changes a share by 10 to 60% of itself, and typically moves a centre by 0.1 eV, or by 0.3 for an early metal's d and 0.7 for a metal's p."}, "notes": ["Our DFT code projects the states on free atoms' orbitals, made orthogonal by Löwdin's method, and our own script averages over energy, so counts and shares are approximate.", "A shell's centre is the mean energy of the middle 80% of its filled states, over all its element's atoms, and its marks are the means around their 10% and 90% points. Its count includes its share of the bonds, so a formally empty shell has one too.", "In our tests against measurement (in arXiv:1505.05245 and arXiv:2007.11150), r²SCAN put the d states of Zn and Cd 1.6 to 3.2 eV too high.", "Energies are from the Fermi level, and states are counted down to −17 eV. A shell may have gaps between its marks, so its centre is a mean and needn't be a level. Weight in a distant band can pull a mark far out, and the centre too.", "Densities of states are of both spins, and are converged to about 5%, except beside narrow peaks and in dips. Those at the Fermi level are averaged over about 0.1 eV, so beside a steep edge they take in its tail.", "The rest of the states lies in shells that aren't named, such as most elements' outer s, or in no orbital, as between the atoms. Most metals' empty p shells aren't projected on, so their neighbours' counts and shares take in part of that weight.", "The d shell of Sc is wide enough to take in part of the neighbours' states, so its weight in the filled states and at the Fermi level can be too high."], "caution": "The crystal's structure or ground state is in some doubt; see the notes after the results.", "structure": {"cell": {"a": 4.354, "b": 6.43, "c": 7.596}, "sites": [["Sc", "4g", 0, 0.2516, 0], ["Zn", "4i", 0, 0, 0.3359], ["Al", "4j", 0.5, 0, 0.1697]], "relaxed_in": "r²SCAN", "starting_structure": "a calculated one, made by putting other elements into a structure from the Materials Project or the Crystallography Open Database and relaxing it with the learned potential PET-OMat"}, "values": {"filled_shells": {"Sc 3d": {"electrons_per_atom": 2.1, "centre_eV": -1.62, "lower_mark_eV": -5.1, "upper_mark_eV": -0.2}, "Zn 3d": {"electrons_per_atom": 9.9, "centre_eV": -7.43, "lower_mark_eV": -7.8, "upper_mark_eV": -7.1}, "Al 3p": {"electrons_per_atom": 2.9, "centre_eV": -2.69, "lower_mark_eV": -6.4, "upper_mark_eV": -0.7}}, "states_at_the_fermi_level_per_eV_per_atom": 0.57, "mean_states_per_eV_per_atom_in_ranges_from_the_fermi_level": {"−1.5 to 0 eV": 0.56, "−0.3 to 0 eV": 0.61, "0 to 0.3 eV": 0.55, "0 to 1.5 eV": 0.41}, "shares_at_the_fermi_level_percent": {"Sc 3d": 66, "Al 3p": 18, "Zn 3d": 1, "the rest": 15}, "states_at_the_fermi_level_per_eV_per_atom_of_its_element": {"Sc 3d": 1.13, "Zn 3d": 0.02, "Al 3p": 0.3}}, "ground_state": {"method": "r²SCAN", "program": "our DFT code", "energy_above_hull_meV_per_atom": 22, "magnetic_order": "ferromagnetic", "kind_of_order_is_decided_in_this_method": false}, "notes_on_the_results": {"notes": ["Within 1.5 eV of the Fermi level the density of states, per eV and atom and averaged over about 0.1 eV, is highest (0.79) at −1.30 eV. It stays above half of that from −2.23 to +0.58 eV, which reaches beyond those 1.5 eV. Within 1.5 eV of the Fermi level it is lowest (0.33) at +1.05 eV.", "The remaining notes are on the crystal's structure and ground state.", "The crystal lies 22 meV per atom above another structure of this formula, one from our own calculations in space group P6_3mc.", "The magnetic order is undecided, since the lowest states are too close to rank with confidence. DFT often gives a metal weak moments that the real one lacks, so this one's may not be real."]}, "run_times": {"this_property": ["Our DFT code, r²SCAN single point with density of states, 2 runs (6 atoms, 17×17×17 k-mesh for the density of states, spin-polarised): 32 s (10×10×10 k-mesh) and 1.8 min (14×14×14 k-mesh) on 16 vCPUs."]}}